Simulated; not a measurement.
{"formula": "SnP2S6", "space_group": "R3", "property": "second-order optical susceptibility", "method": {"name": "r²SCAN perturbation theory to third order, for the electrons at low frequency with the ions held, on the structure from r²SCAN+rVV10", "program": "The DFT code, with our own scripts for the figures over directions", "known_error": "In our tests on 17 crystals with gaps over 1.5 eV in r²SCAN, a main entry was typically 15% from the one measured with infrared light and at worst 3 times it, in NaNO₂, and small entries were far rougher."}, "notes": ["The response has local fields but no excitons, and keeps r²SCAN's own gap, which is about 1.7 eV on its k-mesh, though a mesh can miss the band edges.", "d is half of χ⁽²⁾, in Voigt's notation with x along a and z along c. Symmetry, and Kleinman's at low frequency, gives the entries that aren't listed, and all change sign in the inverted crystal.", "A powder's d is Kurtz and Perry's root mean square over orientations, which ignores phase matching. The largest d is a size, without its sign.", "Where a cation has a lone pair, as Pb, Bi and Sn can, r²SCAN can greatly overstate the polar distortion, as it did in PbTiO₃ and Sn₂P₂S₆.", "The values leave out spin–orbit coupling.", "The remaining notes are on the crystal's structure and ground state.", "The gap in r²SCAN+rVV10 is typically 20 to 30% too narrow, by our tests."], "values": {"powder_d_pm_per_V": 18.6, "largest_d_with_pump_and_harmonic_polarised_alike_pm_per_V": 25.4, "light_polarised_for_that_d": "at θ = 88° from z and φ = −29° from x", "d_pm_per_V": {"d22": 25.4, "d33": -15.1, "d11": 1.48, "d31": 0.71}, "refractive_indices_for_light_polarised": {"across c": 2.642, "along c": 2.165}, "miller_ratio_pm_per_V": 0.131}, "structure": {"cell": {"a": 6.017, "c": 19.484}, "sites": [["Sn", "3a", 0, 0, 0], ["P", "3a", 0, 0, 0.2757], ["P", "3a", 0, 0, 0.3896], ["S", "9b", 0.0122, 0.3393, 0.0845], ["S", "9b", 0.0132, 0.676, 0.9148]], "relaxed_in": "r²SCAN+rVV10", "starting_structure": "a calculated one from the Materials Project"}, "ground_state": {"method": "r²SCAN+rVV10", "program": "dft", "energy_above_hull_meV_per_atom": 0, "magnetic_order": "none"}, "notes_on_the_results": {"notes": ["Miller's ratio is the powder's d over the cube of the mean linear susceptibility. The run bounds its own numerical error at 0.11 pm/V in an entry of d."]}, "run_times": {"this_property": ["r²SCAN DFPT Raman tensors and χ⁽²⁾ with their ground state (9 atoms, 4×4×4 k-mesh, 5×5×5 k-mesh for the density and further k-points of its own for the field's response): 78 s on 16 vCPUs (AMD EPYC)."]}}